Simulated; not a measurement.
{"formula": "Sr2Zn(OH)6", "space_group": "P2_1/c", "property": "electronic permittivity and Born charges", "method": {"name": "HSE06 perturbation theory, with the ions held, on the structure from r²SCAN", "program": "dft", "known_error": "In our tests of HSE06 on 19 crystals without moments, the electronic permittivity was typically 2% from the measured one, and at worst 35% too low, but no tested crystal was molecular or hydrogen-bonded."}, "notes": ["The indices and the reflectance, at normal incidence, hold well below the gap and above the vibrations, and the polarisability is by Clausius and Mossotti's relation. A single permittivity is a mean over directions, and the single index and the reflectance follow from the mean electronic permittivity. The principal indices are listed lowest first, and the birefringence is their spread.", "Tensors have x along a and y in the plane of a and b, and a Born tensor is that of the atom at its site's listed position, with a row for each direction of the field. An element's sites are numbered in the structure's order.", "The structure's stability wasn't tested in HSE06.", "The remaining notes are on the crystal's structure and ground state.", "The gap in r²SCAN is typically 20 to 30% too narrow, by our tests."], "structure": {"cell": {"a": 5.716, "b": 6.184, "c": 9.849, "beta": 124.78}, "sites": [["Sr", "4e", 0.2812, 0.0753, 0.746], ["Zn", "2a", 0, 0, 0], ["O", "4e", 0.1415, 0.0314, 0.2473], ["O", "4e", 0.2172, 0.7191, 0.0484], ["O", "4e", 0.3878, 0.2107, 0.0556], ["H", "4e", 0.2906, 0.5755, 0.8093], ["H", "4e", 0.3029, 0.7177, 0.9874], ["H", "4e", 0.2868, 0.1818, 0.469]], "relaxed_in": "r²SCAN", "starting_structure": "a measured one from the Crystallography Open Database"}, "values": {"electronic_permittivity": 2.85, "refractive_index": 1.69, "principal_refractive_indices": [1.684, 1.687, 1.693], "birefringence": 0.009, "reflectance_below_the_gap": 0.066, "electronic_polarisability_Å3_per_formula_unit": 13.0, "electronic_permittivity_tensor": [[2.86, 0, -0.01], [0, 2.84, 0], [-0.01, 0, 2.85]], "born_charges_e": [{"site": "Sr", "mean": 2.45, "tensor": [[2.42, -0.04, 0], [-0.08, 2.51, -0.07], [0, -0.06, 2.42]]}, {"site": "Zn", "mean": 2.25, "tensor": [[2.22, -0.04, 0], [-0.01, 2.23, 0], [-0.06, 0.01, 2.3]]}, {"site": "O1", "mean": -1.62, "tensor": [[-1.57, -0.08, 0.08], [-0.1, -1.53, -0.06], [0.12, -0.01, -1.77]]}, {"site": "O2", "mean": -1.56, "tensor": [[-1.52, 0.01, -0.08], [0, -1.66, 0.07], [-0.12, 0.04, -1.51]]}, {"site": "O3", "mean": -1.71, "tensor": [[-1.81, -0.19, 0.07], [-0.15, -1.65, -0.06], [0.02, -0.06, -1.66]]}, {"site": "H1", "mean": 0.44, "tensor": [[0.43, 0.13, 0.08], [0.13, 0.47, 0.13], [0.1, 0.14, 0.43]]}, {"site": "H2", "mean": 0.42, "tensor": [[0.59, 0.07, -0.06], [0.05, 0.32, 0.04], [-0.01, 0.03, 0.36]]}, {"site": "H3", "mean": 0.45, "tensor": [[0.35, -0.03, -0.09], [-0.02, 0.42, 0.11], [-0.07, 0.1, 0.58]]}]}, "ground_state": {"method": "r²SCAN", "program": "dft", "energy_above_hull_meV_per_atom": 0, "magnetic_order": "none"}, "run_times": {"this_property": ["HSE06 single point (30 atoms, 12 k-points): 10 s on 16 vCPUs (AMD EPYC).", "HSE06 DFPT permittivity and Born charges with their ground state (30 atoms, 12 k-points, further k-points of its own for the field's response): 64 s on 16 vCPUs (AMD EPYC).", "Together these used 20 vCPU-minutes."]}}